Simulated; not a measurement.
{"formula": "Sc4Pd3Cu", "space_group": "P4/mmm", "property": "plasma frequency and Fermi velocity", "method": {"name": "r²SCAN", "program": "The DFT code and BoltzTraP2 26.3.1", "known_error": "In our tests on 28 metals, its plasma frequencies missed the measured ones by 13% in the median and were mostly too high, most of all in the magnets Fe and FeSn, at 1.7 and 2.6 times the measured."}, "notes": ["BoltzTraP2 interpolated the bands from 2310 irreducible k-points. The sums over the Fermi surface are at 300 K, without spin–orbit coupling. The plasma frequency is Drude's, unscreened. All electrons are taken to have one mean free path λ, which isn't calculated. Correlations that make electrons heavier are left out."], "structure": {"cell": {"a": 3.291, "c": 13.032}, "sites": [["Sc", "2g", 0, 0, 0.126], ["Sc", "2g", 0, 0, 0.3782], ["Pd", "1c", 0.5, 0.5, 0], ["Pd", "2h", 0.5, 0.5, 0.2494], ["Cu", "1d", 0.5, 0.5, 0.5]], "relaxed_in": "r²SCAN", "starting_structure": "a calculated one from the Alexandria database"}, "values": {"plasma_frequency_eV": 5.26, "rms_fermi_velocity_1e5_m_per_s": 5.71, "resistivity_times_mean_free_path_1e-16_ohm_m2": 10.6, "lowest_plasma_frequency_eV": 3.62, "highest_plasma_frequency_eV": 5.92, "resistivity_times_mean_free_path_along_best_axis_1e-16_ohm_m2": 8.5, "resistivity_times_mean_free_path_along_worst_axis_1e-16_ohm_m2": 20.5}, "ground_state": {"method": "r²SCAN", "program": "dft", "energy_above_hull_meV_per_atom": 0, "magnetic_order": "none"}, "notes_on_the_results": {"notes": ["The plasma frequency is 5.92 eV in the ab plane and 3.62 along c, with a root mean square of 5.26. On their own k-mesh, these sums have 0.57 states per eV and atom at the Fermi level.", "The resistivity times λ is 8.50 × 10⁻¹⁶ Ω m² in the ab plane and 20.5 along c, with a harmonic mean of 10.6."]}, "run_times": {"this_property": ["r²SCAN single point with band energies, 2 runs (8 atoms, 288 k-points): 19 s (bands at 70 k-points) and 23 s (bands at 156 k-points) on 4 vCPUs (AMD EPYC).", "r²SCAN single point with band energies, 8 runs (8 atoms, 288 k-points): from 11 s (bands at 360 k-points) to 30 s (bands at 1,155 k-points) on 16 vCPUs (AMD EPYC), summing to 2.5 min.", "BoltzTraP2, band interpolation and Boltzmann transport, 5 runs (8 atoms, 8 bands): from 8 s (156 irreducible k-points) to 55 s (2,310 irreducible k-points) on 4 vCPUs (AMD EPYC), summing to 1.7 min.", "Together these used 50 vCPU-minutes."]}}